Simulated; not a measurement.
{"series": "Core levels of the products of the adsorption of WF6 on monoclinic HfO₂(001)", "what_changes": "how the surface is ended", "about": "These values are gathered from the members' own records, and the series may have further members that aren't given here. A pair of members is compared in the methods that have both. The methods disagree on it if two put it in opposite orders, each by more than any stated margin, and it's otherwise too close to tell if one is within that margin. Signs are counted likewise. A percentage is null where the mean size is within the margin. Agreement between methods doesn't show that they're right.", "quantities": [{"quantity": "W 4f7/2 binding energy from the clean face's vacuum level, in eV", "methods_and_checks": ["Plane-wave PAW DFT in VASP 6.6.1, as the difference of total energies with and without a core hole, corrected on a surface for the hole's periodic images. Each functional takes the same structure, which r²SCAN+rVV10 in our DFT code relaxed, mostly from a learned potential's proposal. Each element's binding energies are tied to one measured line, so the functionals' agreement on their size shows little, and it's their changes between members that test them. The runs have a frozen core, and on our test molecules r²SCAN's 2p shifts of Al, Si, P and S were on average 6 to 7% larger than all-electron PySCF's, by up to 0.6 eV, and some metals' were off by as large a share or more. A small shift whose initial- and final-state parts nearly cancel can be off by a larger one. A member with unlike atoms of an element gives the sort that its note names. Unless the quantity names an element, that atom can be of another element from one member to the next, as the one that binds comes first. Outside metals each face has its own zero, its vacuum level, so a change of binding energy between faces includes that of their potentials, and spectra wouldn't show it as it stands. Members can differ in their site and coverage, and their own records have the known errors."], "members": [{"member": "bare monoclinic HfO₂(001)", "note": "4f7/2 of W in F5W, bonded to 5 F, and to O of the surface; its own record has a doubt; its sort is unchecked against measurements. Its energy was slow to settle, probably as electrons drifted into a level that the hole pulls down, so every functional's value may include some or all of that transfer. Its values, but for PBEsol's, are from a second start, which stops sooner, with less transfer of electrons, and where a transfer is real the first may be the better.", "HSE06": 43.46, "PBEsol": 42.22}, {"member": "aminated monoclinic HfO₂(001), with 3.8 bridging NH₂ and 3.8 bridging OH per nm²", "note": "4f7/2 of W in F5W, bonded to 5 F, and to N and O of the surface; its own record has a doubt; its sort is unchecked against measurements. Its energy was slow to settle, probably as electrons drifted into a level that the hole pulls down, so every functional's value may include some or all of that transfer.", "r²SCAN": 41.35, "HSE06": 41.83, "PBEsol": 40.8}]}, {"quantity": "shift from free WF6's W bonded to 6 F, in eV", "methods_and_checks": ["Plane-wave PAW DFT in VASP 6.6.1, as the difference of total energies with and without a core hole, corrected on a surface for the hole's periodic images. Each functional takes the same structure, which r²SCAN+rVV10 in our DFT code relaxed, mostly from a learned potential's proposal. Each element's binding energies are tied to one measured line, so the functionals' agreement on their size shows little, and it's their changes between members that test them. The runs have a frozen core, and on our test molecules r²SCAN's 2p shifts of Al, Si, P and S were on average 6 to 7% larger than all-electron PySCF's, by up to 0.6 eV, and some metals' were off by as large a share or more. A small shift whose initial- and final-state parts nearly cancel can be off by a larger one. A member with unlike atoms of an element gives the sort that its note names. Unless the quantity names an element, that atom can be of another element from one member to the next, as the one that binds comes first. Outside metals each face has its own zero, its vacuum level, so a change of binding energy between faces includes that of their potentials, and spectra wouldn't show it as it stands. Members can differ in their site and coverage, and their own records have the known errors."], "members": [{"member": "bare monoclinic HfO₂(001)", "note": "4f7/2 of W in F5W, bonded to 5 F, and to O of the surface; counted from free WF6's W bonded to 6 F; its own record has a doubt; its sort is unchecked against measurements. Its energy was slow to settle, probably as electrons drifted into a level that the hole pulls down, so every functional's value may include some or all of that transfer. Its values, but for PBEsol's, are from a second start, which stops sooner, with less transfer of electrons, and where a transfer is real the first may be the better.", "HSE06": -2.98, "PBEsol": -2.96}, {"member": "aminated monoclinic HfO₂(001), with 3.8 bridging NH₂ and 3.8 bridging OH per nm²", "note": "4f7/2 of W in F5W, bonded to 5 F, and to N and O of the surface; counted from free WF6's W bonded to 6 F; its own record has a doubt; its sort is unchecked against measurements. Its energy was slow to settle, probably as electrons drifted into a level that the hole pulls down, so every functional's value may include some or all of that transfer.", "r²SCAN": -4.53, "HSE06": -4.61, "PBEsol": -4.38}]}, {"quantity": "F 1s binding energy from the clean face's vacuum level, in eV", "methods_and_checks": ["Plane-wave PAW DFT in VASP 6.6.1, as the difference of total energies with and without a core hole, corrected on a surface for the hole's periodic images. Each functional takes the same structure, which r²SCAN+rVV10 in our DFT code relaxed, mostly from a learned potential's proposal. Each element's binding energies are tied to one measured line, so the functionals' agreement on their size shows little, and it's their changes between members that test them. The runs have a frozen core, and on our test molecules r²SCAN's 2p shifts of Al, Si, P and S were on average 6 to 7% larger than all-electron PySCF's, by up to 0.6 eV, and some metals' were off by as large a share or more. A small shift whose initial- and final-state parts nearly cancel can be off by a larger one. A member with unlike atoms of an element gives the sort that its note names. Unless the quantity names an element, that atom can be of another element from one member to the next, as the one that binds comes first. Outside metals each face has its own zero, its vacuum level, so a change of binding energy between faces includes that of their potentials, and spectra wouldn't show it as it stands. Members can differ in their site and coverage, and their own records have the known errors."], "members": [{"member": "bare monoclinic HfO₂(001)", "note": "1s of F, bonded to 2 Hf of the surface; its sort is unchecked against measurements", "r²SCAN": 690.96, "HSE06": 690.9, "PBEsol": 690.92}, {"member": "aminated monoclinic HfO₂(001), with 3.8 bridging NH₂ and 3.8 bridging OH per nm²", "note": "1s of F, bonded to 2 Hf of the surface; its sort is unchecked against measurements", "r²SCAN": 689.27, "HSE06": 689.2, "PBEsol": 689.24}], "agreement": {"margin": 0.1, "all methods": {"on_each_member's_sign": {"agree": 2, "disagree": 0}, "on_each_pair's_order": {"agree": 1, "disagree": 0}}, "HSE06 against r²SCAN": {"on_each_member's_sign": {"agree": 2, "disagree": 0}, "on_each_pair's_order": {"agree": 1, "disagree": 0}, "mean_difference": -0.065, "mean_absolute_difference_as_percent_of_the_mean_size": 0.0, "mean_absolute_difference_in_changes_between_members_as_percent_of_their_mean_size": 0.6}, "PBEsol against r²SCAN": {"on_each_member's_sign": {"agree": 2, "disagree": 0}, "on_each_pair's_order": {"agree": 1, "disagree": 0}, "mean_difference": -0.035, "mean_absolute_difference_as_percent_of_the_mean_size": 0.0, "mean_absolute_difference_in_changes_between_members_as_percent_of_their_mean_size": 0.6}}}, {"quantity": "shift from free WF6's F bonded to W, in eV", "methods_and_checks": ["Plane-wave PAW DFT in VASP 6.6.1, as the difference of total energies with and without a core hole, corrected on a surface for the hole's periodic images. Each functional takes the same structure, which r²SCAN+rVV10 in our DFT code relaxed, mostly from a learned potential's proposal. Each element's binding energies are tied to one measured line, so the functionals' agreement on their size shows little, and it's their changes between members that test them. The runs have a frozen core, and on our test molecules r²SCAN's 2p shifts of Al, Si, P and S were on average 6 to 7% larger than all-electron PySCF's, by up to 0.6 eV, and some metals' were off by as large a share or more. A small shift whose initial- and final-state parts nearly cancel can be off by a larger one. A member with unlike atoms of an element gives the sort that its note names. Unless the quantity names an element, that atom can be of another element from one member to the next, as the one that binds comes first. Outside metals each face has its own zero, its vacuum level, so a change of binding energy between faces includes that of their potentials, and spectra wouldn't show it as it stands. Members can differ in their site and coverage, and their own records have the known errors."], "members": [{"member": "bare monoclinic HfO₂(001)", "note": "1s of F, bonded to 2 Hf of the surface; counted from free WF6's F bonded to W; its sort is unchecked against measurements", "r²SCAN": -2.43, "HSE06": -2.55, "PBEsol": -2.42}, {"member": "aminated monoclinic HfO₂(001), with 3.8 bridging NH₂ and 3.8 bridging OH per nm²", "note": "1s of F, bonded to 2 Hf of the surface; counted from free WF6's F bonded to W; its sort is unchecked against measurements", "r²SCAN": -4.12, "HSE06": -4.26, "PBEsol": -4.1}], "agreement": {"margin": 0.1, "all methods": {"on_each_member's_sign": {"agree": 2, "disagree": 0}, "on_each_pair's_order": {"agree": 1, "disagree": 0}}, "HSE06 against r²SCAN": {"on_each_member's_sign": {"agree": 2, "disagree": 0}, "on_each_pair's_order": {"agree": 1, "disagree": 0}, "mean_difference": -0.13, "mean_absolute_difference_as_percent_of_the_mean_size": 4.0, "mean_absolute_difference_in_changes_between_members_as_percent_of_their_mean_size": 1.2}, "PBEsol against r²SCAN": {"on_each_member's_sign": {"agree": 2, "disagree": 0}, "on_each_pair's_order": {"agree": 1, "disagree": 0}, "mean_difference": 0.015, "mean_absolute_difference_as_percent_of_the_mean_size": 0.5, "mean_absolute_difference_in_changes_between_members_as_percent_of_their_mean_size": 0.6}}}, {"quantity": "shift from the substrate's own line, of a surface atom that the species has changed, in eV", "methods_and_checks": ["Plane-wave PAW DFT in VASP 6.6.1, as the difference of total energies with and without a core hole, corrected on a surface for the hole's periodic images. Each functional takes the same structure, which r²SCAN+rVV10 in our DFT code relaxed, mostly from a learned potential's proposal. Each element's binding energies are tied to one measured line, so the functionals' agreement on their size shows little, and it's their changes between members that test them. The runs have a frozen core, and on our test molecules r²SCAN's 2p shifts of Al, Si, P and S were on average 6 to 7% larger than all-electron PySCF's, by up to 0.6 eV, and some metals' were off by as large a share or more. A small shift whose initial- and final-state parts nearly cancel can be off by a larger one. A member with unlike atoms of an element gives the sort that its note names. Unless the quantity names an element, that atom can be of another element from one member to the next, as the one that binds comes first. Outside metals each face has its own zero, its vacuum level, so a change of binding energy between faces includes that of their potentials, and spectra wouldn't show it as it stands. Members can differ in their site and coverage, and their own records have the known errors."], "members": [{"member": "bare monoclinic HfO₂(001)", "note": "4f7/2 of surface Hf bonded to 5 O, and to 2 F of the species; its sort is unchecked against measurements", "r²SCAN": 0.49, "HSE06": 0.51, "PBEsol": 0.48}, {"member": "aminated monoclinic HfO₂(001), with 3.8 bridging NH₂ and 3.8 bridging OH per nm²", "note": "4f7/2 of surface Hf bonded to 5 O, and to F of the species; its sort is unchecked against measurements", "r²SCAN": 0.01, "HSE06": 0.03, "PBEsol": 0.03}], "agreement": {"margin": 0.1, "all methods": {"on_each_member's_sign": {"agree": 1, "disagree": 0, "too_close_to_tell": 1}, "on_each_pair's_order": {"agree": 1, "disagree": 0}}, "HSE06 against r²SCAN": {"on_each_member's_sign": {"agree": 1, "disagree": 0, "too_close_to_tell": 1}, "on_each_pair's_order": {"agree": 1, "disagree": 0}, "mean_difference": 0.02, "mean_absolute_difference_as_percent_of_the_mean_size": 8.0, "mean_absolute_difference_in_changes_between_members_as_percent_of_their_mean_size": 0.0}, "PBEsol against r²SCAN": {"on_each_member's_sign": {"agree": 1, "disagree": 0, "too_close_to_tell": 1}, "on_each_pair's_order": {"agree": 1, "disagree": 0}, "mean_difference": 0.005, "mean_absolute_difference_as_percent_of_the_mean_size": 6.0, "mean_absolute_difference_in_changes_between_members_as_percent_of_their_mean_size": 6.3}}}]}